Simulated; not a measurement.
{"formula": "NdVO4", "space_group": "I4_1/amd", "property": "the electronic and static permittivities, Born charges and optical vibrations at Γ", "method": {"name": "the dielectric response, starting from the crystal as relaxed in r²SCAN0", "program": "our DFT code", "run_in": "r²SCAN0", "as_run": ["Our DFT code calculated the response to a field and the vibrations at Γ by perturbation theory in r²SCAN0, for the relaxed crystal. The force constants come from a coarser k-mesh than usual, and are corrected by the change that r²SCAN shows between the two."], "by_quantity": ["birefringence: r²SCAN0, of the electrons alone, at long wavelengths; in size", "refractive index: r²SCAN0, of the electrons alone, at long wavelengths"], "in_general": "Perturbation theory gives the electronic permittivity and, except in most magnets, the Born charges. Where it can't take the ground state's functional, another stands in. Harmonic vibrations give the ions' part. Against measurements, r²SCAN's electronic permittivity was typically 5% off (HSE06's 2%), at worst 31% high or 66% low, and the top frequency 3%. Across 120 crystals, r²SCAN's static permittivity was typically 4% off below 20, and 21% above. Our DFT code gives the electrons' response and force constants. A repeat uses VASP. Our own scripts take slopes where runs give only forces or Berry phases, impose symmetry and sum rules, find the modes, and apply Gonze and Lee's formulas.", "caveats": ["Our PAW files hold the 4f electrons of Nd in the core, as those of a trivalent ion, so its 4f moments and levels are left out unless a method treats that shell by name."]}, "notes": ["Our DFT code calculated the response to a field and the vibrations at Γ by perturbation theory in r²SCAN0, for the relaxed crystal. The force constants come from a coarser k-mesh than usual, and are corrected by the change that r²SCAN shows between the two."], "values": {"electronic_permittivity": 3.57, "static_permittivity": 10.0, "refractive_index": 1.891, "birefringence": 0.178, "lowest_optical_vibration_at_Γ_in_cm⁻¹": 91, "highest_vibration_at_Γ_without_the_longitudinal_shift_in_cm⁻¹": 944, "highest_vibration_at_Γ_with_the_longitudinal_shift_in_cm⁻¹": 1000}, "structure": {"origin_choice": 2, "cell": {"a": 7.32, "c": 6.408}, "sites": [["Nd", "4a", 0, 0.75, 0.125], ["V", "4b", 0, 0.25, 0.375], ["O", "16h", 0, 0.0716, 0.2072]], "relaxed_in": "r²SCAN0", "starting_structure": "a measured one from the Crystallography Open Database"}, "notes_on_the_results": {"notes": ["Electronic permittivity ε∞, with the ions held: 3.35 in the plane of a and b and 4.03 along c, with a mean of 3.57. Well below the gap and above the vibrations, the mean gives a refractive index of 1.891, and the birefringence is 0.178, with the higher index for a field along c.", "Born charges in e, as means over directions: Nd +4.40 (principal values +4.12, +4.12 and +4.97), V +4.03 (principal values +3.53, +3.53 and +5.02), O −2.11 (principal values −3.99, −1.53 and −0.80).", "Static permittivity, with the ions free and the cell held: 8.68 in the plane of a and b and 12.7 along c, with a mean of 10.0. Of the 6.44 that the ions add to the mean, 2.32 comes from the vibration at 233 cm⁻¹ (kinetic energy 45% O, 43% Nd and 12% V), 2.30 from that at 174 cm⁻¹ (38% O, 37% Nd and 26% V) and 0.87 from that at 811 cm⁻¹ (66% O and 34% V). The polar vibrations' mean frequency, weighted by what each adds and taken over inverse squares, is 226 cm⁻¹.", "Optical vibrations at Γ, without the longitudinal shift, run from 91 to 944 cm⁻¹, and number 33. The lowest one's kinetic energy is 100% O, and the highest one's 100% O. With the field that a long polar wave brings, the highest frequency in any direction is 1000 cm⁻¹, and that vibration's kinetic energy is 66% O and 34% V."]}, "run_times": {"this_calculation": ["Our DFT code, r²SCAN0 DFPT Γ-point phonons with their ground state (12 atoms, 45 k-points): 10 min on 16 vCPUs (AMD EPYC).", "Our DFT code, r²SCAN DFPT Γ-point phonons with their ground state, 2 runs (12 atoms): 28 s (45 k-points) and 69 s (4×4×4 k-mesh) on 16 vCPUs (AMD EPYC).", "Our DFT code, r²SCAN0 single point (12 atoms, 3×3×3 k-mesh): 17 s on 16 vCPUs (AMD EPYC).", "Our DFT code, r²SCAN0 DFPT permittivity and Born charges with their ground state (12 atoms, 3×3×3 k-mesh): 78 s on 16 vCPUs (Intel Xeon).", "Together these used 3.6 vCPU-hours."]}}